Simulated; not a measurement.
{"formula": "Pd9Ag2Au", "space_group": "P4/mmm", "property": "relaxed structure and formation energy", "method": {"name": "r²SCAN", "program": "dft", "known_error": "On alloys and other crystals with few anions or none in our tests, it missed measured formation enthalpies by 0.05 eV per atom and volumes by 1.5% on average. Its competing phases and elements may have used any of our builds. Put on one zero, their energies agreed within 0.13 meV per atom in nine of ten, but about one magnetic run in fifty ended in another state."}, "notes": ["A learned potential took the relaxation's first steps, and DFT finished it. No distortion of lower symmetry was looked for, except any that an order of spins or orbitals brings, so the crystal may be unstable against one.", "The values with spin–orbit coupling rest on a further run, with no atom moved and the spins started along c. All the others leave it out.", "The hull is built from a list of measured and predicted phases of these elements, in the same method. Most of those were relaxed by a learned potential and then loosely by DFT, which in a few left the potential's cell as it was.", "In our tests the cohesive energies of 22 transition metals missed by 0.4 eV per atom on average, and a compound carries its elements' errors in proportion.", "The states at the Fermi level are averaged over about 0.1 eV.", "A label such as Pd1 counts that element's sites, in the structure's order.", "The formation energy is relative to fcc Pd (ferromagnetic in r²SCAN, unlike the real metal; the moments lower that metal by about 10 meV per Pd atom), fcc Ag and fcc Au.", "Our list of phases has no other structure of this formula, so none was compared.", "r²SCAN can give a metal moments that are too large, or that the real one lacks, and can choose the wrong order."], "caution": "Some of these results are doubtful; see the notes after them.", "structure": {"cell": {"a": 3.96, "c": 11.855}, "sites": [["Pd", "1a", 0, 0, 0], ["Pd", "2e", 0, 0.5, 0.5], ["Pd", "2g", 0, 0, 0.3338], ["Pd", "4i", 0, 0.5, 0.1674], ["Ag", "2h", 0.5, 0.5, 0.3338], ["Au", "1c", 0.5, 0.5, 0]], "relaxed_in": "r²SCAN", "before_relaxation": {"source": "a calculated one from the Alexandria database", "space_group": "P4/mmm", "cell": {"a": 3.996, "c": 12}, "sites": [["Pd", "1a", 0, 0, 0], ["Pd", "2e", 0, 0.5, 0.5], ["Pd", "2g", 0, 0, 0.3337], ["Pd", "4i", 0, 0.5, 0.1672], ["Ag", "2h", 0.5, 0.5, 0.3337], ["Au", "1c", 0.5, 0.5, 0]]}}, "values": {"formation_energy_eV_per_atom": -0.038, "energy_above_hull_meV_per_atom": 10, "cohesive_energy_eV_per_atom": 3.88, "band_gap_eV": 0.0, "states_at_fermi_level_per_eV_per_atom": 1.12, "unenhanced_sommerfeld_coefficient_mJ_per_K2_per_mol_of_atoms": 2.64, "density_g_per_cm3": 12.24, "volume_Å3_per_atom": 15.49, "magnetic_order": "ferromagnetic", "kind_of_order_is_decided_in_this_method": false, "net_moment_μB_per_formula_unit": 1.18, "formation_energy_with_spin_orbit_eV_per_atom": -0.04, "band_gap_with_spin_orbit_eV": 0.0, "dimensions_of_bonding": 3, "is_polar": false, "nearest_neighbours_Å": {"Pd–Ag": 2.79, "Pd–Pd": 2.79, "Pd–Au": 2.8}, "neighbours": {"Pd1": "4 Au at 2.80 Å and 8 Pd at 2.80 Å [cuboctahedron]", "Pd2": "8 Pd (4 at 2.79 and 4 at 2.80 Å) and 4 Ag at 2.79 Å [cuboctahedron]", "Pd3": "8 Pd (4 at 2.79 and 4 at 2.80 Å) and 4 Ag at 2.80 Å [cuboctahedron]", "Pd4": "2 Ag at 2.79 Å, 8 Pd at 2.80 Å and 2 Au at 2.80 Å [cuboctahedron]", "Ag": "12 Pd (8 at 2.79 and 4 at 2.80 Å) [cuboctahedron]", "Au": "12 Pd at 2.80 Å [cuboctahedron]"}, "shortest_distances_of_other_pairs_Å": {"Ag–Ag": 3.94, "Ag–Au": 3.96, "Au–Au": 3.96}, "lowest_mixture_of_other_formulas": [{"formula": "Pd", "share_of_atoms": 0.5}, {"formula": "Pd2AgAu", "space_group": "Imma", "share_of_atoms": 0.333, "formation_energy_eV_per_atom": -0.104, "structure_is_by_analogy": true}, {"formula": "PdAg", "space_group": "R-3m", "share_of_atoms": 0.167, "formation_energy_eV_per_atom": -0.076, "structure_is_from": "the Materials Project"}], "energy_above_that_mixture_meV_per_atom": 10}, "notes_on_the_results": {"notes": ["Its moments are too faint for the states to be ranked, so the kind of order isn't decided.", "The relaxed crystal is itself among the listed phases, one from Alexandria.", "Its states at the Fermi level have no value with spin–orbit coupling, since the ground state and the further runs with it and without it don't all have the same net moment, which may or may not be the coupling's doing."]}, "run_times": {"relaxation_and_ground_state": ["The learned potential PET-MAD, first guess at the structure, which DFT may not use (12 atoms): 9 s on 4 vCPUs (Intel Xeon).", "r²SCAN single point, 20 runs (12 atoms): from 11 s (243 k-points, light settings) to 82 s (243 k-points, spin-polarised, light settings) on 4 vCPUs, summing to 14 min.", "r²SCAN single point, 56 runs (spin-polarised): from 11 s (12 atoms, 243 k-points, light settings) to 2.9 min (24 atoms, 100 k-points, light settings) on 16 vCPUs, summing to 25 min.", "r²SCAN relaxation (12 atoms, 196 k-points, spin-polarised, 4 steps): 13 s on 16 vCPUs (AMD EPYC).", "r²SCAN single point with band energies (12 atoms, 486 k-points, bands at 126 k-points, spin-polarised): 32 s on 16 vCPUs (AMD EPYC).", "r²SCAN single point with density of states (12 atoms, 128 k-points, 1,024-point k-mesh for the density of states, spin-polarised): 19 s on 16 vCPUs (AMD EPYC).", "r²SCAN+SOC single point with density of states (12 atoms, 128 k-points, 1,024-point k-mesh for the density of states): 49 s on 16 vCPUs (AMD EPYC).", "Together these used 8.2 vCPU-hours."]}}